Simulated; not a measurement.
{"formula": "HgSnSe", "space_group": "P3m1", "property": "electric field gradients and quadrupole couplings", "method": {"name": "r²SCAN+rVV10", "program": "dft", "known_error": "These runs use's own PAW data, which differ from the ground state's."}, "notes": ["The gradients are for atoms at rest. Vzz is the tensor's principal value of largest size. A coupling is the size of eQVzz/h, for the isotope's tabulated quadrupole moment Q (Stone, IAEA, INDC(NDS)-0833, 2021).", "Spin–orbit coupling is left out, which can move the gradients at and beside Hg and Sn. In our tests it moved some heavy elements' by next to nothing, and Bi's in Bi₂Se₃ by over half.", "We haven't compared a gradient at Hg with measurement, so the known error doesn't cover it."], "caution": "Some of these results are doubtful; see the notes after them.", "values": {"sites": {"Hg": {"Vzz_1e21_V_per_m2": -1.48, "asymmetry": 0.0, "Vzz_axis": "along c", "isotope": "201Hg", "quadrupole_coupling_size_MHz": 13.8, "highest_NQR_line_MHz": 6.92}, "Sn": {"Vzz_1e21_V_per_m2": -4.61, "asymmetry": 0.0}, "Se": {"Vzz_1e21_V_per_m2": -7.88, "asymmetry": 0.0}}}, "structure": {"cell": {"a": 4.23, "c": 5.324}, "sites": [["Hg", "1a", 0, 0, 0], ["Sn", "1b", "1/3", "2/3", 0.3514], ["Se", "1c", "2/3", "1/3", 0.6195]], "relaxed_in": "r²SCAN+rVV10", "starting_structure": "a calculated one from the Alexandria database"}, "ground_state": {"method": "r²SCAN+rVV10", "program": "dft", "energy_above_hull_meV_per_atom": 82, "magnetic_order": "none"}, "notes_on_the_results": {"notes": ["At Sn and Se, a coarser mesh of k-points may change the gradient by up to a quarter, or by 0.04 × 10²¹ V/m² where it is small.", "The remaining notes are on the crystal's structure and ground state.", "Another structure of this formula, one from Alexandria in space group Cmme, lies 39 meV per atom below the crystal.", "The ground state's bands, in r²SCAN+rVV10, touch or overlap only slightly, and that functional can close a real gap.", "Spin–orbit coupling takes the ground state's density of states at the Fermi level from 0.13 to 0.15 per eV per atom."]}, "run_times": {"this_property": ["r²SCAN+rVV10 single point with electric field gradients (3 atoms, 13,122 k-points): 4.1 min on 4 vCPUs (Intel Xeon).", "r²SCAN+rVV10 single point with electric field gradients on a coarser k-mesh as a check (3 atoms, 5,808 k-points): 2.4 min on 4 vCPUs (Intel Xeon).", "Together these used 26 vCPU-minutes."]}}